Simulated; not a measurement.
{"formula": "Pd2PtBi", "space_group": "Pmma", "property": "relaxed structure and formation energy", "method": {"name": "r²SCAN", "program": "dft", "known_error": "On compounds other than oxides and halides in our tests, it missed measured formation enthalpies by 0.06 eV per atom and volumes by 1.6% on average. Its competing phases and elements may have used any of our builds. Put on one zero, their energies agreed within 0.13 meV per atom in nine of ten, but about one magnetic run in fifty ended in another state."}, "notes": ["A learned potential took the relaxation's first steps, and DFT finished it. No distortion of lower symmetry was looked for, except any that an order of spins or orbitals brings, so the crystal may be unstable against one.", "The hull is built from a list of measured and predicted phases of these elements, in the same method. Most of those were relaxed by a learned potential and then loosely by DFT, which in a few left the potential's cell as it was.", "In our tests the cohesive energies of 22 transition metals missed by 0.4 eV per atom on average, and a compound carries its elements' errors in proportion.", "Without spin–orbit coupling, which lowers free atoms of Tl, Pb, Bi and Po, the cohesive energy is too high.", "The states at the Fermi level are averaged over about 0.1 eV.", "A label such as Pd1 counts that element's sites, in the structure's order.", "The formation energy is relative to fcc Pd (ferromagnetic in r²SCAN, unlike the real metal; the moments lower that metal by about 10 meV per Pd atom), fcc Pt and rhombohedral Bi.", "Our list of phases has no other structure of this formula, so none was compared."], "structure": {"cell": {"a": 9.406, "b": 5.779, "c": 5.14}, "sites": [["Pd", "2a", 0, 0, 0], ["Pd", "2f", 0.25, 0.5, 0.3475], ["Pd", "4h", 0, 0.2501, 0.5], ["Pt", "4k", 0.25, 0.2472, 0.8286], ["Bi", "2b", 0, 0.5, 0], ["Bi", "2e", 0.25, 0, 0.3453]], "relaxed_in": "r²SCAN", "before_relaxation": {"source": "a calculated one, made by putting other elements into a structure from the Materials Project or the Crystallography Open Database and relaxing it with the learned potential PET-OMat", "space_group": "Pmma", "cell": {"a": 9.551, "b": 5.806, "c": 5.186}, "sites": [["Pd", "2a", 0, 0, 0], ["Pd", "2f", 0.25, 0.5, 0.3515], ["Pd", "4h", 0, 0.25, 0.5], ["Pt", "4k", 0.25, 0.2467, 0.8275], ["Bi", "2b", 0, 0.5, 0], ["Bi", "2e", 0.25, 0, 0.342]]}}, "values": {"formation_energy_eV_per_atom": -0.171, "energy_above_hull_meV_per_atom": 36, "cohesive_energy_eV_per_atom": 4.21, "band_gap_eV": 0.0, "states_at_fermi_level_per_eV_per_atom": 0.39, "unenhanced_sommerfeld_coefficient_mJ_per_K2_per_mol_of_atoms": 0.93, "density_g_per_cm3": 14.67, "volume_Å3_per_atom": 17.46, "magnetic_order": "none", "formation_energy_with_spin_orbit_eV_per_atom": -0.09, "band_gap_with_spin_orbit_eV": 0.0, "states_at_fermi_level_with_spin_orbit_per_eV_per_atom": 0.42, "dimensions_of_bonding": 3, "is_polar": false, "nearest_neighbours_Å": {"Pt–Pt": 2.86, "Pd–Bi": 2.87, "Pd–Pd": 2.87, "Pd–Pt": 2.87, "Pt–Bi": 2.87}, "neighbours": {"Pd1": "4 Pt at 2.89 Å, 4 Bi (2 at 2.89 and 2 at 2.95 Å) and 4 Pd at 2.95 Å [cuboctahedron]", "Pd2": "4 Pd at 2.87 Å, 4 Pt (2 at 2.87 and 2 at 3.04 Å) and 4 Bi (2 at 2.89 and 2 at 2.95 Å) [anticuboctahedron]", "Pd3": "6 Pd (2 at 2.87, 2 at 2.89 and 2 at 2.95 Å), 4 Bi (2 at 2.87 and 2 at 2.95 Å) and 2 Pt at 2.90 Å [cuboctahedron]", "Pt": "2 Pt at 2.86 and 2.92 Å, 4 Bi (1 at 2.87, 2 at 2.91 and 1 at 3.02 Å) and 6 Pd at 2.87 to 3.04 Å [anticuboctahedron]", "Bi1": "8 Pd (2 at 2.89 and 6 at 2.95 Å) and 4 Pt at 2.91 Å [cuboctahedron]", "Bi2": "4 Pt (2 at 2.87 and 2 at 3.02 Å) and 8 Pd (4 at 2.87, 2 at 2.89 and 2 at 2.95 Å) [anticuboctahedron]"}, "lowest_mixture_of_other_formulas": [{"formula": "Pd5Bi2", "space_group": "C2/m", "share_of_atoms": 0.7, "formation_energy_eV_per_atom": -0.256, "structure_is_from": "the Materials Project"}, {"formula": "Pt", "share_of_atoms": 0.2}, {"formula": "PtBi", "space_group": "P6_3/mmc", "share_of_atoms": 0.1, "formation_energy_eV_per_atom": -0.277, "structure_is_from": "the Materials Project"}], "energy_above_that_mixture_meV_per_atom": 36}, "notes_on_the_results": {"notes": ["The values with spin–orbit coupling rest on a further run, with no atom moved. All the others leave it out. In our tests on four compounds of Pb, formation energies lay 0.12 eV per atom below measured enthalpies on average without the coupling, and 0.03 below with it. The coupling's change in the states at the Fermi level is only rough, above all near a band's edge, since its tetrahedra aren't corrected for the bands' curvature.", "No lower state came from starting with parallel or opposed spins."]}, "run_times": {"relaxation_and_ground_state": ["The learned potential PET-MAD, first guess at the structure, which DFT may not use (16 atoms): 10 s on 4 vCPUs (Intel Xeon).", "r²SCAN single point, 9 runs: from 22 s to 74 s (both of those: 16 atoms, 120 k-points, spin-polarised, light settings) on 4 vCPUs, summing to 6.1 min.", "r²SCAN single point, 3 runs (spin-polarised, light settings): from 19 s (32 atoms, 60 k-points) to 24 s (16 atoms, 120 k-points) on 16 vCPUs, summing to 65 s.", "r²SCAN relaxation (16 atoms, 144 k-points, 6 steps): 21 s on 16 vCPUs (AMD EPYC).", "r²SCAN single point with band energies (16 atoms, 150 k-points, bands at 165 k-points): 3 s on one H100 GPU.", "r²SCAN single point with density of states (16 atoms, 90 k-points, 720-point k-mesh for the density of states): 54 s on 4 vCPUs (Intel Xeon Platinum 8488C).", "r²SCAN+SOC single point with density of states (16 atoms, 90 k-points, 720-point k-mesh for the density of states): 86 s on 16 vCPUs (Intel Xeon).", "Together these used 74 vCPU-minutes and 3 s of an H100."]}}